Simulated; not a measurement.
{"formula": "MgAuGe", "space_group": "F-43m", "property": "Mössbauer parameters", "of": {"nucleus": "197Au"}, "method": {"name": "r²SCAN", "program": "dft", "known_error": "In our tests on ten salts, and no alloy, its splittings missed the measured ones by 0.4 mm/s on average, and by as much where they were small."}, "notes": ["The parameters are for atoms at rest. They are calculated with harder PAW data than usual. Velocities are for the γ ray of 77.3 keV.", "The line was fitted to shifts from −1.47 to +2.45 mm/s, so one outside that range may be further off.", "The values leave out spin–orbit coupling."], "values": {"sites": {"Au": {"isomer_shift_mm_per_s": null, "quadrupole_splitting_mm_per_s": 0}}}, "structure": {"cell": {"a": 6.192}, "sites": [["Mg", "4a", 0, 0, 0], ["Au", "4c", 0.25, 0.25, 0.25], ["Ge", "4b", 0.5, 0.5, 0.5]], "relaxed_in": "r²SCAN", "starting_structure": "a calculated one from the Alexandria database"}, "ground_state": {"method": "r²SCAN", "program": "dft", "energy_above_hull_meV_per_atom": 50, "magnetic_order": "none"}, "notes_on_the_results": {"notes": ["At Au the isomer shift comes out as +4.71 mm/s.", "By Löwdin's projections, Au's d orbitals hold 9.67 electrons. These counts move charge from anions to cations, so they compare only between sites with like neighbours, and to about 0.03 electron.", "The isomer shift is against a source in Pt, from the density at the nucleus by a straight line that is fitted to the measured shifts of 12 sites. It misses those by nearly a fifth of their range, so the shift isn't given as a value."]}, "run_times": {"this_property": ["r²SCAN single point with electric field gradients, 2 runs (3 atoms, 800 eV cutoff): 23 s (19×19×19 k-mesh) and 28 s (26×26×26 k-mesh) on 4 vCPUs (AMD EPYC).", "r²SCAN single point (3 atoms, 15×15×15 k-mesh): 10 s on 4 vCPUs (AMD EPYC).", "Together these used 4.1 vCPU-minutes."]}}